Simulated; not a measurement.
{"material": "amorphous Al₃₅Ti₃₅La₃₀ oxide", "family": "amorphous high-κ oxides", "design": {"base": "La", "second": "Al", "second_percent": 35, "third": "Ti", "third_percent": 35, "fourth": null, "fourth_percent": 0, "nitrogen": 0}, "nominal_atomic_percent": {"Al": 13.08, "La": 11.21, "O": 62.62, "Ti": 13.08}, "method": "One cell of this glass, which learned potentials quenched from the melt and DFT then relaxed. One cell's values scatter about the glass's. Springs kept the hot anions from pairing. So fast a quench leaves more disorder than a real glass has, and the composition may really crystallise or unmix. VASP then calculated the cells in r²SCAN+rVV10 at one k-point, without spin. A cell counts as relaxed if no force is over 0.15 eV/Å. A learned potential proposes how the ions follow a strain or a field, and directions in which it slides are pinned. That can leave one cell's modulus a fifth too high. The moduli are Voigt's averages, an upper bound. Neighbours are counted within 1.32 times the cation's usual distance to its three nearest anions, and their means are over the cations. The mean bond length averages each kind of bond's median. The formation energy is from the elements' crystals and molecules, whose runs had their own cutoff and k-meshes, with no correction. The electrons' responses are plain r²SCAN's. The spectrum is of independent electrons on a finer mesh, with the empty bands raised by HSE06's shift. Tauc's line is fitted where α is 30,000 to 200,000 per cm, and no gap is given where it ends well below the cells' lowest transitions. The index is at 633 nm, from ε∞ in a finite field, with that spectrum's dispersion.", "check_against_measurements": {"summary": "Against measurements on dense films and bulk glasses of oxides and oxynitrides, this method's mean error, and its root-mean-square error in a change, were: density 1% low and 5% (45 cases); Young's modulus 18% low and 21% (29 cases); index 1% high and 3% (34 cases); dielectric constant κ 3% low and 37% (76 cases); Tauc gap 13% low and 23% (31 cases, and 1 with no value). Over amorphous materials of all sorts, they were 1% high and 2% for 50 bond lengths, and 1% high and 13% for 53 coordination numbers. No formation energy or thermal conductivity was compared.", "properties": {"density": {"bar": "met", "least_change_taken_as_resolved": "12%"}, "Young's modulus": {"bar": "missed, with an error in a change of 21% (23% among films), against a bar of 11% and 64% for predicting no change", "least_change_taken_as_resolved": "26%"}, "refractive index": {"bar": "missed, with an error in a change of 4.1% among films, against a bar of 3.5% and 19% for predicting no change", "least_change_taken_as_resolved": "7%"}, "dielectric constant κ": {"bar": "missed, with an error in a change of 37% (45% among films), against a bar of 15% and 90% for predicting no change", "least_change_taken_as_resolved": "57%"}, "Tauc gap": {"bar": "missed, with an error in a change of 23%, against a bar of 9% and 39% for predicting no change", "least_change_taken_as_resolved": "26%"}, "mean bond length": {"bar": "missed, with an error in a change of 2.7% among films, against a bar of 2% and 22% for predicting no change", "least_change_taken_as_resolved": "4%"}, "mean coordination number": {"bar": "missed, with an error in a change of 13% (15% among films), against a bar of 10% and 69% for predicting no change", "least_change_taken_as_resolved": "17%"}}}, "known_limit": "In the comparison with measurements, five of nine films with much La or Zr had a calculated κ of 1.6 to 1.8 times the measured one, though two of LaLuO₃ had a third too little. So a rise in κ that comes from adding either may not be real.", "atoms_in_the_cell": {"Al": 13, "La": 11, "O": 62, "Ti": 13}, "density_g_per_cm3": 4.675, "youngs_modulus_gpa": 114.477, "mean_coordination": 5.946, "mean_bond_length_angstrom": 2.152, "formation_energy_ev_per_atom": -3.471, "bulk_modulus_gpa": 100.239, "shear_modulus_gpa": 43.705, "failures": [], "structure_from_the_learned_potential": {"cubic_cell_side_angstrom": 10.749, "positions_angstrom": {"Al": [[1.686, 4.17, 6.005], [9.713, 9.704, 5.83], [1.459, 0.432, 7.427], [6.11, 3.034, 9.102], [7.638, 8.028, 7.831], [7.048, 8.431, 1.69], [2.911, 2.428, 8.571], [4.682, 9.927, 0.636], [7.415, 9.488, 4.067], [10.307, 4.414, 3.507], [2.461, 6.062, 3.894], [6.619, 5.606, 7.703], [4.417, 1.857, 0.583]], "La": [[4.143, 4.982, 1.248], [1.614, 0.284, 0.121], [6.813, 5.952, 4.277], [10.049, 8.688, 9.686], [10.134, 8.249, 2.616], [8.41, 5.437, 0.227], [9.502, 2.106, 8.821], [9.302, 1.032, 2.057], [3.053, 1.673, 3.662], [10.059, 6.691, 6.012], [4.661, 10.245, 6.563]], "O": [[1.345, 9.741, 8.634], [6.439, 3.622, 5.177], [4.037, 9.323, 9.804], [9.209, 8.728, 7.28], [1.861, 4.82, 10.512], [9.977, 2.706, 3.743], [5.07, 1.632, 5.497], [10.281, 4.485, 1.742], [8.636, 8.458, 4.737], [8.26, 7.25, 9.316], [4.991, 7.768, 5.441], [3.896, 9.874, 4.119], [6.326, 8.997, 0.182], [2.04, 6.13, 2.028], [6.653, 9.519, 8.141], [9.144, 5.552, 4.19], [4.302, 8.503, 1.657], [7.196, 4.363, 8.739], [6.744, 4.657, 2.241], [3.581, 0.402, 1.358], [5.931, 6.326, 0.346], [1.986, 3.127, 2.079], [7.237, 1.844, 3.211], [5.711, 7.026, 8.313], [6.982, 1.562, 8.699], [3.066, 2.307, 10.32], [5.265, 5.252, 6.601], [1.73, 8.513, 0.131], [2.661, 6.017, 5.805], [7.686, 6.564, 6.692], [8.679, 10.737, 9.896], [1.049, 4.986, 4.329], [10.496, 6.886, 0.532], [8.07, 2.725, 0.693], [3.331, 8.232, 7.453], [3.243, 0.848, 7.857], [10.379, 9.853, 1.071], [3.509, 6.785, 10.117], [9.504, 0.171, 4.454], [8.22, 7.18, 1.81], [4.72, 2.658, 2.188], [5.68, 0.631, 0.118], [2.227, 10.644, 5.871], [10.294, 4.244, 9.597], [1.342, 10.691, 3.189], [4.721, 3.011, 8.011], [6.794, 10.621, 5.216], [2.38, 7.855, 3.816], [6.258, 8.256, 3.319], [0.979, 2.497, 5.764], [3.3, 3.59, 5.225], [1.061, 1.711, 8.66], [4.252, 6.086, 3.415], [0.221, 4.866, 6.986], [5.542, 3.257, 10.748], [0.035, 1.972, 0.402], [10.447, 0.342, 6.818], [7.933, 9.82, 2.393], [8.503, 2.186, 6.136], [0.354, 8.724, 5.176], [1.12, 6.85, 8.894], [2.341, 3.99, 7.834]], "Ti": [[6.65, 2.965, 1.774], [1.884, 9.584, 4.459], [4.104, 6.788, 6.591], [4.275, 8.203, 3.416], [0.963, 4.982, 8.699], [4.816, 3.39, 6.15], [5.201, 7.517, 10.038], [1.537, 6.675, 0.384], [6.943, 10.689, 9.553], [2.538, 8.392, 9.1], [6.994, 1.785, 5.016], [10.107, 1.735, 5.336], [0.827, 3.585, 0.822]]}}, "structure_relaxed_by_dft": {"cubic_cell_side_angstrom": 10.745, "positions_angstrom": {"Al": [[1.706, 4.174, 6.0], [9.707, 9.703, 5.815], [1.46, 0.428, 7.428], [6.107, 3.035, 9.104], [7.652, 8.039, 7.818], [7.027, 8.426, 1.683], [2.898, 2.432, 8.576], [4.686, 9.926, 0.624], [7.401, 9.482, 4.067], [10.316, 4.417, 3.509], [2.475, 6.052, 3.899], [6.615, 5.609, 7.703], [4.412, 1.861, 0.589]], "La": [[4.153, 4.992, 1.233], [1.613, 0.275, 0.147], [6.816, 5.94, 4.279], [10.04, 8.676, 9.703], [10.115, 8.237, 2.63], [8.4, 5.423, 0.239], [9.48, 2.111, 8.818], [9.302, 1.028, 2.062], [3.064, 1.663, 3.681], [10.064, 6.693, 6.027], [4.657, 10.237, 6.565]], "O": [[1.336, 9.744, 8.635], [6.444, 3.611, 5.174], [4.028, 9.311, 9.8], [9.223, 8.728, 7.279], [1.852, 4.821, 10.508], [9.959, 2.718, 3.758], [5.076, 1.632, 5.501], [10.285, 4.476, 1.745], [8.631, 8.465, 4.745], [8.236, 7.255, 9.311], [4.98, 7.782, 5.439], [3.9, 9.884, 4.108], [6.323, 9.004, 0.169], [2.032, 6.132, 2.044], [6.64, 9.503, 8.126], [9.176, 5.591, 4.177], [4.32, 8.51, 1.659], [7.192, 4.365, 8.744], [6.767, 4.653, 2.238], [3.586, 0.401, 1.359], [5.926, 6.342, 0.353], [1.979, 3.113, 2.096], [7.23, 1.835, 3.214], [5.665, 7.004, 8.3], [6.967, 1.559, 8.682], [3.057, 2.317, 10.328], [5.285, 5.254, 6.568], [1.711, 8.502, 0.124], [2.673, 5.997, 5.811], [7.682, 6.572, 6.693], [8.676, 10.735, 9.873], [1.065, 4.971, 4.328], [10.484, 6.871, 0.53], [8.052, 2.726, 0.672], [3.323, 8.223, 7.449], [3.24, 0.857, 7.849], [10.372, 9.845, 1.085], [3.502, 6.781, 10.122], [9.504, 0.179, 4.448], [8.214, 7.186, 1.803], [4.723, 2.658, 2.191], [5.669, 0.639, 0.095], [2.231, 10.632, 5.868], [10.268, 4.245, 9.576], [1.347, 10.707, 3.184], [4.716, 3.027, 8.016], [6.791, 10.612, 5.226], [2.399, 7.846, 3.835], [6.26, 8.236, 3.324], [1.004, 2.492, 5.76], [3.311, 3.586, 5.21], [1.054, 1.721, 8.651], [4.261, 6.085, 3.403], [0.229, 4.849, 6.969], [5.534, 3.26, 0.003], [0.029, 1.964, 0.405], [10.456, 0.336, 6.802], [7.907, 9.821, 2.394], [8.51, 2.183, 6.146], [0.352, 8.721, 5.156], [1.109, 6.851, 8.865], [2.339, 3.99, 7.83]], "Ti": [[6.651, 2.958, 1.784], [1.885, 9.58, 4.449], [4.112, 6.786, 6.595], [4.289, 8.206, 3.423], [0.952, 4.977, 8.69], [4.822, 3.386, 6.152], [5.187, 7.523, 10.026], [1.529, 6.665, 0.401], [6.937, 10.682, 9.537], [2.516, 8.382, 9.089], [7.004, 1.783, 5.026], [10.122, 1.736, 5.341], [0.836, 3.572, 0.831]]}}, "run_times": ["melt and quench on the learned potential PET-MAD-S 1.6 (with VASP's single points, to correct its pressure), 6 runs (99 atoms): 6,549 to 7,319 s each on 4 vCPUs (AMD EPYC).", "r²SCAN+rVV10 relaxation in VASP, 6 runs (99 atoms): 606 to 2,196 s each on 16 vCPUs (AMD EPYC, Intel Xeon).", "r²SCAN response to a field in VASP, 4 runs (99 atoms): 2,703 to 3,509 s each on 16 vCPUs (AMD EPYC, Intel Xeon).", "r²SCAN+rVV10 force constants in VASP, 4 runs (99 atoms): 586 to 1,634 s each on 16 vCPUs (AMD EPYC, Intel Xeon).", "r²SCAN+rVV10 elastic constants in VASP, 6 runs (99 atoms): 1,277 to 1,969 s each on 16 vCPUs (AMD EPYC, Intel Xeon).", "HSE06 levels in VASP, 4 runs (99 atoms): 256 to 488 s each on 16 vCPUs (AMD EPYC, Intel Xeon).", "r²SCAN optical spectrum in VASP, 4 runs (99 atoms): 947 to 1,177 s each on 16 vCPUs (AMD EPYC, Intel Xeon).", "r²SCAN response to a field in VASP (again, by damped steps, as the Born charges had missed their sum rule) (99 atoms): 2,221 s on 16 vCPUs (Intel Xeon)."]}